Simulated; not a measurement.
{"formula": "H2S", "space_group": "Pbcm", "property": "band gap", "method": {"name": "HSE06, without phonons or spin–orbit coupling, but for the values that name the coupling", "program": "dft", "known_error": "In our tests on crystals of molecules or rare-gas atoms, HSE06's gap was 2 to 4.6 eV narrower than our G₀W₀'s and 3.8 narrower than one measured band gap, though 0.3 above one edge of absorption."}, "notes": ["HSE06's band edges were sought on its k-mesh, at points where the ground state's bands lie at or near their edges, and where its own levels pointed to a narrower gap. So a place that symmetry doesn't fix is usually taken from those bands, and is only rough.", "Coordinates of k are in the reciprocal axes of the conventional cell."], "structure": {"cell": {"a": 4.008, "b": 12.934, "c": 6.495}, "sites": [["H", "4d", 0.1852, 0.2209, 0.25], ["H", "4d", 0.2025, 0.0677, 0.25], ["H", "8e", 0.3177, 0.6237, 0.598], ["S", "4d", 0.0363, 0.6416, 0.25], ["S", "4d", 0.4591, 0.3953, 0.25]], "relaxed_in": "r²SCAN+rVV10", "starting_structure": "a calculated one from the Materials Project"}, "values": {"band_gap_eV": 5.68, "gap_type": "indirect", "valence_top_at": "near k = (0.5, 0, 0.4)", "conduction_bottom_at": "zone-boundary point k = (0.5, 0, 0)", "least_direct_gap_eV": 5.71, "least_direct_gap_at": "zone-boundary point k = (0.5, 0, 0)", "band_gap_with_spin_orbit_eV": 5.68}, "ground_state": {"method": "r²SCAN+rVV10", "program": "dft", "energy_above_hull_meV_per_atom": 0, "band_gap_eV": 4.79, "magnetic_order": "none"}, "notes_on_the_results": {"notes": ["Spin–orbit coupling doesn't change the gap in r²SCAN on this structure, and so is taken not to change HSE06's."]}, "run_times": {"this_property": ["HSE06 single point with band energies (24 atoms, 20 k-points, bands at 7 k-points): 10 s on 16 vCPUs (Intel Xeon 6975P-C).", "r²SCAN single point, 2 runs (24 atoms): 7 s (30 k-points) and 12 s (112 k-points) on 4 vCPUs (AMD EPYC).", "r²SCAN single point with band energies (24 atoms, 30 k-points, bands at 58 k-points): 19 s on 16 vCPUs (Intel Xeon).", "r²SCAN single point with band energies (24 atoms, 30 k-points, bands at 11 k-points): 7 s on 4 vCPUs (AMD EPYC).", "r²SCAN+SOC single point with band energies (24 atoms, 30 k-points, with a search for the band edges over many further k-points): 10 s on 16 vCPUs (AMD EPYC).", "Together these used 12 vCPU-minutes.", "Of these, the runs added for a study of the band edges with spin–orbit coupling (methods run: r²SCAN, r²SCAN+SOC) used 9.5 vCPU-minutes.", "A calculation may also rest on runs that weren't added for it."]}}